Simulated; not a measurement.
{"series": "Adatoms on the Se face, in monolayer MoSSe", "what_changes": "what is put in", "about": "These values are gathered from the members' own records, and the series may have further members that aren't given here. A pair of members is compared in the methods that have both. The methods disagree on it if two put it in opposite orders, each by more than any stated margin, and it's otherwise too close to tell if one is within that margin. Signs are counted likewise. A percentage is null where the mean size is within the margin. Agreement between methods doesn't show that they're right.", "quantities": [{"quantity": "the neutral defect's formation energy, with every element from its own phase, in eV", "methods_and_checks": ["Plane-wave DFT, of single defects or pairs in free-standing monolayers, in cells of 72 to 252 sites at Γ, with no spin–orbit coupling. Each charge's lowest shape and spin was searched for, and charged cells are corrected to a lone defect. HSE06, r²SCAN+rVV10 and rev-vdW-DF2 are relaxed on their own lattices. The screened hybrid, whose exact exchange follows the sheet's screening, is a single point on HSE06's structure. X_Y is X on a site of Y, v a vacancy, ad an adatom and i an interstitial. The levels missed their lab check, by about 15% of the gap against 12 that were measured on substrates, and ordered those no better than chance. HSE06's type of doping was right in 24 of 26 cases. No formation energy was checked against a measurement."], "members": [{"member": "H_ad", "note": "At the charge 0 the same atoms were 0.3 eV lower as another defect, in HSE06, which isn't counted.", "HSE06": 1.8, "r²SCAN+rVV10": 1.77, "rev-vdW-DF2": 1.8}, {"member": "Li_ad", "note": "The defect overlaps its images, so this value depends on the cell's size. In r²SCAN+rVV10 it moves by +0.13 eV from Γ to the zone's boundary.", "HSE06": 0.33, "r²SCAN+rVV10": 0.13, "rev-vdW-DF2": 0.24}, {"member": "C_ad", "note": "At the charge 0 the adatom has sunk in and pushed the atom under it towards the other face, nearly as a split interstitial, so this isn't a plain adatom's value. At the charge 0 the same atoms were 1.8 eV lower as another defect, in HSE06, which isn't counted.", "HSE06": 5.15, "r²SCAN+rVV10": 5.17, "rev-vdW-DF2": 5.2}, {"member": "N_ad", "note": "At the charge 0 the same atoms were 2.6 eV lower as another defect, in HSE06, which isn't counted.", "HSE06": 4.78, "r²SCAN+rVV10": 4.44, "rev-vdW-DF2": 4.44}, {"member": "O_ad", "HSE06": 0.57, "r²SCAN+rVV10": 0.33, "rev-vdW-DF2": 0.27}, {"member": "F_ad", "HSE06": -0.42, "r²SCAN+rVV10": -0.68, "rev-vdW-DF2": -0.73}, {"member": "Na_ad", "note": "In r²SCAN+rVV10 a carrier spreads over the cell, unlike in HSE06.", "HSE06": 0.31, "r²SCAN+rVV10": 0.04, "rev-vdW-DF2": 0.14}, {"member": "Al_ad", "note": "The defect overlaps its images, so this value depends on the cell's size. In r²SCAN+rVV10 it moves by +0.12 eV from Γ to the zone's boundary.", "HSE06": 2.45, "r²SCAN+rVV10": 2.49, "rev-vdW-DF2": 2.09}, {"member": "S_ad", "HSE06": 1.39, "r²SCAN+rVV10": 1.33, "rev-vdW-DF2": 1.31}, {"member": "Cl_ad", "HSE06": 0.63, "r²SCAN+rVV10": 0.33, "rev-vdW-DF2": 0.3}, {"member": "K_ad", "note": "The defect overlaps its images, so this value depends on the cell's size. In r²SCAN+rVV10 it moves by +0.17 eV from Γ to the zone's boundary. In r²SCAN+rVV10 and rev-vdW-DF2 a carrier spreads over the cell, unlike in HSE06.", "HSE06": -0.25, "r²SCAN+rVV10": -0.62, "rev-vdW-DF2": -0.38}, {"member": "Ti_ad", "note": "At the charge 0 the same atoms were 1.1 eV lower as another defect, in HSE06, which isn't counted.", "HSE06": 2.9, "r²SCAN+rVV10": 3.04, "rev-vdW-DF2": 3.31}, {"member": "Ni_ad", "note": "Its reservoir is a metal that HSE06 suits poorly.", "HSE06": 1.94, "r²SCAN+rVV10": 2.11, "rev-vdW-DF2": 1.96}, {"member": "Cu_ad", "HSE06": 2.35, "r²SCAN+rVV10": 2.62, "rev-vdW-DF2": 2.43}, {"member": "Se_ad", "HSE06": 1.34, "r²SCAN+rVV10": 1.33, "rev-vdW-DF2": 1.34}, {"member": "Mo_ad", "note": "At the charge 0 the same atoms were 1.4 eV lower as another defect, in HSE06, which isn't counted.", "HSE06": 4.81, "r²SCAN+rVV10": 5.1, "rev-vdW-DF2": 5.72}, {"member": "Pd_ad", "note": "Its reservoir is a metal that HSE06 suits poorly.", "HSE06": 1.55, "r²SCAN+rVV10": 2.07, "rev-vdW-DF2": 1.98}, {"member": "In_ad", "HSE06": 1.54, "r²SCAN+rVV10": 1.53, "rev-vdW-DF2": 1.37}, {"member": "Sb_ad", "note": "At the charge 0, r²SCAN+rVV10 has another shape or spin than HSE06, and rev-vdW-DF2 starts from that.", "HSE06": 2.45, "r²SCAN+rVV10": 2.52, "rev-vdW-DF2": 2.59}, {"member": "Hf_ad", "note": "At the charge 0 the same atoms were 2.5 eV lower as another defect, in HSE06, which isn't counted.", "HSE06": 4.38, "r²SCAN+rVV10": 4.2, "rev-vdW-DF2": 4.12}, {"member": "Pt_ad", "note": "Its reservoir is a metal that HSE06 suits poorly.", "HSE06": 2.85, "r²SCAN+rVV10": 3.29, "rev-vdW-DF2": 3.11}, {"member": "Au_ad", "HSE06": 2.47, "r²SCAN+rVV10": 2.82, "rev-vdW-DF2": 2.46}, {"member": "Bi_ad", "HSE06": 2.24, "r²SCAN+rVV10": 2.23, "rev-vdW-DF2": 2.4}], "agreement": {"margin": 0.1, "all methods": {"on_each_member's_sign": {"agree": 22, "disagree": 0, "too_close_to_tell": 1}, "on_each_pair's_order": {"agree": 230, "disagree": 5, "too_close_to_tell": 18}}, "r²SCAN+rVV10 against HSE06": {"on_each_member's_sign": {"agree": 22, "disagree": 0, "too_close_to_tell": 1}, "on_each_pair's_order": {"agree": 238, "disagree": 1, "too_close_to_tell": 14}, "mean_difference": 0.0013, "mean_absolute_difference_as_percent_of_the_mean_size": 9.4, "mean_absolute_difference_in_changes_between_members_as_percent_of_their_mean_size": 16.3}, "rev-vdW-DF2 against HSE06": {"on_each_member's_sign": {"agree": 23, "disagree": 0}, "on_each_pair's_order": {"agree": 231, "disagree": 3, "too_close_to_tell": 19}, "mean_difference": -0.00391, "mean_absolute_difference_as_percent_of_the_mean_size": 10.2, "mean_absolute_difference_in_changes_between_members_as_percent_of_their_mean_size": 18.1}}}, {"quantity": "the (+1/0) level, in eV above the middle of each method's own gap", "methods_and_checks": ["Plane-wave DFT, of single defects or pairs in free-standing monolayers, in cells of 72 to 252 sites at Γ, with no spin–orbit coupling. Each charge's lowest shape and spin was searched for, and charged cells are corrected to a lone defect. HSE06, r²SCAN+rVV10 and rev-vdW-DF2 are relaxed on their own lattices. The screened hybrid, whose exact exchange follows the sheet's screening, is a single point on HSE06's structure. X_Y is X on a site of Y, v a vacancy, ad an adatom and i an interstitial. The levels missed their lab check, by about 15% of the gap against 12 that were measured on substrates, and ordered those no better than chance. HSE06's type of doping was right in 24 of 26 cases. No formation energy was checked against a measurement."], "members": [{"member": "H_ad", "note": "HSE06's gap is 2.10 eV. At the charge +1 the same atoms were 0.8 eV lower as another defect, in r²SCAN+rVV10's rough search, which isn't counted. At the charge 0 the same atoms were 0.3 eV lower as another defect, in HSE06, which isn't counted.", "HSE06": -0.19, "screened hybrid": -0.19, "r²SCAN+rVV10": -0.18, "rev-vdW-DF2": -0.16}, {"member": "Li_ad", "note": "HSE06's gap is 2.10 eV. The defect overlaps its images, so this value depends on the cell's size. In r²SCAN+rVV10 it moves by +0.12 eV from Γ to the zone's boundary. In r²SCAN+rVV10 with spin–orbit coupling a carrier spreads over the cell, unlike in HSE06.", "HSE06": 0.54, "screened hybrid": 0.56, "r²SCAN+rVV10": 0.44, "rev-vdW-DF2": 0.41}, {"member": "C_ad", "note": "HSE06's gap is 2.10 eV. At the charge 0 the adatom has sunk in and pushed the atom under it towards the other face, nearly as a split interstitial, so this level may join two forms. At the charge +1 the same atoms were 1.3 eV lower as another defect, in r²SCAN+rVV10's rough search, which isn't counted. At the charge 0 the same atoms were 1.8 eV lower as another defect, in HSE06, which isn't counted.", "HSE06": -0.43, "screened hybrid": -0.4, "r²SCAN+rVV10": -0.41, "rev-vdW-DF2": -0.29}, {"member": "N_ad", "note": "HSE06's gap is 2.10 eV. At the charge +1, r²SCAN+rVV10 has another shape or spin than HSE06, and rev-vdW-DF2 starts from that. At the charge +1 the same atoms were 0.4 eV lower as another defect, in r²SCAN+rVV10's rough search, which isn't counted. At the charge 0 the same atoms were 2.6 eV lower as another defect, in HSE06, which isn't counted.", "HSE06": -0.99, "screened hybrid": -0.99, "r²SCAN+rVV10": -0.88, "rev-vdW-DF2": -0.55}, {"member": "O_ad", "note": "No such level was found in or near the gap."}, {"member": "F_ad", "note": "HSE06's gap is 2.10 eV.", "HSE06": -0.71, "screened hybrid": -0.79, "r²SCAN+rVV10": -0.76, "rev-vdW-DF2": -0.85}, {"member": "Na_ad", "note": "HSE06's gap is 2.10 eV. In r²SCAN+rVV10 and r²SCAN+rVV10 with spin–orbit coupling a carrier spreads over the cell, unlike in HSE06.", "HSE06": 0.55, "screened hybrid": 0.57, "r²SCAN+rVV10": 0.46, "rev-vdW-DF2": 0.35}, {"member": "Al_ad", "note": "HSE06's gap is 2.10 eV.", "HSE06": 0.46, "screened hybrid": 0.48, "r²SCAN+rVV10": 0.41, "rev-vdW-DF2": 0.31}, {"member": "S_ad", "note": "No such level was found in or near the gap."}, {"member": "Cl_ad", "note": "HSE06's gap is 2.10 eV.", "HSE06": -0.97, "screened hybrid": -1.02, "r²SCAN+rVV10": -0.97, "rev-vdW-DF2": -1.01}, {"member": "K_ad", "note": "HSE06's gap is 2.10 eV. The defect overlaps its images, so this value depends on the cell's size. In r²SCAN+rVV10 it moves by +0.17 eV from Γ to the zone's boundary. In the screened hybrid, r²SCAN+rVV10, rev-vdW-DF2 and r²SCAN+rVV10 with spin–orbit coupling a carrier spreads over the cell, unlike in HSE06.", "HSE06": 0.61, "screened hybrid": 0.62, "r²SCAN+rVV10": 0.48, "rev-vdW-DF2": 0.46}, {"member": "Ti_ad", "note": "HSE06's gap is 2.10 eV. At the charge 0 the same atoms were 1.1 eV lower as another defect, in HSE06, which isn't counted.", "HSE06": 0.31, "screened hybrid": 0.2, "r²SCAN+rVV10": 0.11, "rev-vdW-DF2": -0.06}, {"member": "Ni_ad", "note": "HSE06's gap is 2.10 eV.", "HSE06": -0.28, "screened hybrid": -0.77, "r²SCAN+rVV10": -0.91, "rev-vdW-DF2": -1.06}, {"member": "Cu_ad", "note": "HSE06's gap is 2.10 eV.", "HSE06": 0.16, "screened hybrid": 0.1, "r²SCAN+rVV10": 0.06, "rev-vdW-DF2": -0.1}, {"member": "Se_ad", "note": "No such level was found in or near the gap."}, {"member": "Mo_ad", "note": "HSE06's gap is 2.10 eV. At the charge 0 the same atoms were 1.4 eV lower as another defect, in HSE06, which isn't counted.", "HSE06": 0.03, "screened hybrid": -0.1, "r²SCAN+rVV10": -0.11, "rev-vdW-DF2": -0.08}, {"member": "Pd_ad", "note": "HSE06's gap is 2.10 eV.", "HSE06": -1.27, "screened hybrid": -1.22, "r²SCAN+rVV10": -1.08, "rev-vdW-DF2": -1.11}, {"member": "In_ad", "note": "HSE06's gap is 2.10 eV.", "HSE06": 0.43, "screened hybrid": 0.44, "r²SCAN+rVV10": 0.39, "rev-vdW-DF2": 0.32}, {"member": "Sb_ad", "note": "HSE06's gap is 2.10 eV. At the charge 0, r²SCAN+rVV10 has another shape or spin than HSE06, and rev-vdW-DF2 starts from that.", "HSE06": -0.68, "screened hybrid": -0.64, "r²SCAN+rVV10": -0.57, "rev-vdW-DF2": -0.58}, {"member": "Hf_ad", "note": "HSE06's gap is 2.10 eV. At the charge +1 the same atoms were 2.0 eV lower as another defect, in HSE06, which isn't counted. At the charge 0 the same atoms were 2.5 eV lower as another defect, in HSE06, which isn't counted.", "HSE06": -0.07, "screened hybrid": -0.02, "r²SCAN+rVV10": -0.2, "rev-vdW-DF2": -0.37}, {"member": "Pt_ad", "note": "HSE06's gap is 2.10 eV.", "HSE06": -1.23, "screened hybrid": -1.19, "r²SCAN+rVV10": -1.07, "rev-vdW-DF2": -1.11}, {"member": "Au_ad", "note": "HSE06's gap is 2.10 eV.", "HSE06": -0.74, "screened hybrid": -0.78, "r²SCAN+rVV10": -0.75, "rev-vdW-DF2": -0.81}, {"member": "Bi_ad", "note": "HSE06's gap is 2.10 eV.", "HSE06": -0.67, "screened hybrid": -0.68, "r²SCAN+rVV10": -0.62, "rev-vdW-DF2": -0.59}], "agreement": {"margin": 0.1, "all methods": {"on_each_member's_sign": {"agree": 16, "disagree": 0, "too_close_to_tell": 4}, "on_each_pair's_order": {"agree": 147, "disagree": 9, "too_close_to_tell": 34}}, "screened hybrid against HSE06": {"on_each_member's_sign": {"agree": 17, "disagree": 0, "too_close_to_tell": 3}, "on_each_pair's_order": {"agree": 167, "disagree": 2, "too_close_to_tell": 21}, "mean_difference": -0.034, "mean_absolute_difference_as_percent_of_the_mean_size": 11.1, "mean_absolute_difference_in_changes_between_members_as_percent_of_their_mean_size": 13.8}, "r²SCAN+rVV10 against HSE06": {"on_each_member's_sign": {"agree": 17, "disagree": 0, "too_close_to_tell": 3}, "on_each_pair's_order": {"agree": 159, "disagree": 5, "too_close_to_tell": 26}, "mean_difference": -0.051, "mean_absolute_difference_as_percent_of_the_mean_size": 20.5, "mean_absolute_difference_in_changes_between_members_as_percent_of_their_mean_size": 23.5}, "rev-vdW-DF2 against HSE06": {"on_each_member's_sign": {"agree": 16, "disagree": 0, "too_close_to_tell": 4}, "on_each_pair's_order": {"agree": 149, "disagree": 9, "too_close_to_tell": 32}, "mean_difference": -0.087, "mean_absolute_difference_as_percent_of_the_mean_size": 34.3, "mean_absolute_difference_in_changes_between_members_as_percent_of_their_mean_size": 36.4}}}, {"quantity": "the (0/-1) level, in eV above the middle of each method's own gap", "methods_and_checks": ["Plane-wave DFT, of single defects or pairs in free-standing monolayers, in cells of 72 to 252 sites at Γ, with no spin–orbit coupling. Each charge's lowest shape and spin was searched for, and charged cells are corrected to a lone defect. HSE06, r²SCAN+rVV10 and rev-vdW-DF2 are relaxed on their own lattices. The screened hybrid, whose exact exchange follows the sheet's screening, is a single point on HSE06's structure. X_Y is X on a site of Y, v a vacancy, ad an adatom and i an interstitial. The levels missed their lab check, by about 15% of the gap against 12 that were measured on substrates, and ordered those no better than chance. HSE06's type of doping was right in 24 of 26 cases. No formation energy was checked against a measurement."], "members": [{"member": "H_ad", "note": "HSE06's gap is 2.10 eV. At the charge 0 the same atoms were 0.3 eV lower as another defect, in HSE06, which isn't counted.", "HSE06": 0.76, "screened hybrid": 0.76, "r²SCAN+rVV10": 0.72, "rev-vdW-DF2": 0.54}, {"member": "Li_ad", "note": "No such level was found in or near the gap."}, {"member": "C_ad", "note": "HSE06's gap is 2.10 eV. At the charges 0 and -1 the adatom has sunk in and pushed the atom under it towards the other face, nearly as a split interstitial, so this isn't a plain adatom's value. At the charge 0 the same atoms were 1.8 eV lower as another defect, in HSE06, which isn't counted. At the charge -1 the same atoms were 1.1 eV lower as another defect, in r²SCAN+rVV10's rough search, which may be this same form.", "HSE06": 1.1, "screened hybrid": 1.12, "r²SCAN+rVV10": 1.06, "rev-vdW-DF2": 0.91}, {"member": "N_ad", "note": "HSE06's gap is 2.10 eV. At the charge 0 the same atoms were 2.6 eV lower as another defect, in HSE06, which isn't counted.", "HSE06": 0.51, "screened hybrid": 0.47, "r²SCAN+rVV10": 0.41, "rev-vdW-DF2": 0.2}, {"member": "O_ad", "note": "HSE06's gap is 2.10 eV. At the charge -1 the carrier is lower when spread over the cell in HSE06 and r²SCAN+rVV10, where a higher state that holds it is counted.", "HSE06": 1.42, "screened hybrid": 1.38, "r²SCAN+rVV10": 1.35, "rev-vdW-DF2": 1.16}, {"member": "F_ad", "note": "HSE06's gap is 2.10 eV.", "HSE06": -0.19, "screened hybrid": -0.19, "r²SCAN+rVV10": -0.19, "rev-vdW-DF2": -0.31}, {"member": "Na_ad", "note": "No such level was found in or near the gap."}, {"member": "Al_ad", "note": "HSE06's gap is 2.10 eV. At the charge -1 the carrier is lower when spread over the cell in r²SCAN+rVV10, where a higher state that holds it is counted.", "HSE06": 1.24, "screened hybrid": 1.26, "r²SCAN+rVV10": 1.2, "rev-vdW-DF2": 1.05}, {"member": "S_ad", "note": "HSE06's gap is 2.10 eV.", "HSE06": 1.34, "screened hybrid": 1.26, "r²SCAN+rVV10": 1.2, "rev-vdW-DF2": 1.06}, {"member": "Cl_ad", "note": "HSE06's gap is 2.10 eV.", "HSE06": -0.13, "screened hybrid": -0.14, "r²SCAN+rVV10": -0.14, "rev-vdW-DF2": -0.24}, {"member": "K_ad", "note": "No such level was found in or near the gap."}, {"member": "Ti_ad", "note": "HSE06's gap is 2.10 eV. At the charge 0 the same atoms were 1.1 eV lower as another defect, in HSE06, which isn't counted.", "HSE06": 1.17, "screened hybrid": 1.08, "r²SCAN+rVV10": 0.99, "rev-vdW-DF2": 0.84}, {"member": "Ni_ad", "note": "No such level was found in or near the gap."}, {"member": "Cu_ad", "note": "HSE06's gap is 2.10 eV.", "HSE06": 1.13, "screened hybrid": 1.15, "r²SCAN+rVV10": 1.09, "rev-vdW-DF2": 0.81}, {"member": "Se_ad", "note": "HSE06's gap is 2.10 eV. At the charge -1, r²SCAN+rVV10 has another shape or spin than HSE06, and rev-vdW-DF2 starts from that.", "HSE06": 1.27, "screened hybrid": 1.21, "r²SCAN+rVV10": 1.13, "rev-vdW-DF2": 0.99}, {"member": "Mo_ad", "note": "HSE06's gap is 2.10 eV. At the charge -1 the carrier is lower when spread over the cell in r²SCAN+rVV10, where a higher state that holds it is counted. At the charge 0 the same atoms were 1.4 eV lower as another defect, in HSE06, which isn't counted. At the charge -1 the same atoms were 2.4 eV lower as another defect, in r²SCAN+rVV10's rough search, which isn't counted.", "HSE06": 1.52, "screened hybrid": 1.45, "r²SCAN+rVV10": 1.21, "rev-vdW-DF2": 0.63}, {"member": "Pd_ad", "note": "HSE06's gap is 2.10 eV. At the charge -1, r²SCAN+rVV10 has another shape or spin than HSE06, and rev-vdW-DF2 starts from that. At the charge -1 the carrier is lower when spread over the cell in r²SCAN+rVV10, where a higher state that holds it is counted.", "HSE06": 1.3, "screened hybrid": 1.3, "r²SCAN+rVV10": 1.38, "rev-vdW-DF2": 1.2}, {"member": "In_ad", "note": "HSE06's gap is 2.10 eV. At the charge -1, r²SCAN+rVV10 has another shape or spin than HSE06, and rev-vdW-DF2 starts from that.", "HSE06": 1.3, "screened hybrid": 1.31, "r²SCAN+rVV10": 1.17, "rev-vdW-DF2": 1.08}, {"member": "Sb_ad", "note": "HSE06's gap is 2.10 eV. At the charge 0, r²SCAN+rVV10 has another shape or spin than HSE06, and rev-vdW-DF2 starts from that.", "HSE06": 1.1, "screened hybrid": 1.03, "r²SCAN+rVV10": 0.88, "rev-vdW-DF2": 0.53}, {"member": "Hf_ad", "note": "HSE06's gap is 2.10 eV. At the charge 0 the same atoms were 2.5 eV lower as another defect, in HSE06, which isn't counted. At the charge -1 the same atoms were 3.4 eV lower as another defect, in HSE06, which isn't counted.", "HSE06": 1.29, "screened hybrid": 1.18, "r²SCAN+rVV10": 1.23, "rev-vdW-DF2": 1.23}, {"member": "Pt_ad", "note": "HSE06's gap is 2.10 eV.", "HSE06": 1.12, "screened hybrid": 1.0, "r²SCAN+rVV10": 0.95, "rev-vdW-DF2": 0.85}, {"member": "Au_ad", "note": "HSE06's gap is 2.10 eV.", "HSE06": 0.7, "screened hybrid": 0.63, "r²SCAN+rVV10": 0.55, "rev-vdW-DF2": 0.37}, {"member": "Bi_ad", "note": "HSE06's gap is 2.10 eV.", "HSE06": 1.28, "screened hybrid": 1.3, "r²SCAN+rVV10": 1.15, "rev-vdW-DF2": 0.69}], "agreement": {"margin": 0.1, "all methods": {"on_each_member's_sign": {"agree": 19, "disagree": 0}, "on_each_pair's_order": {"agree": 106, "disagree": 16, "too_close_to_tell": 49}}, "screened hybrid against HSE06": {"on_each_member's_sign": {"agree": 19, "disagree": 0}, "on_each_pair's_order": {"agree": 126, "disagree": 0, "too_close_to_tell": 45}, "mean_difference": -0.0353, "mean_absolute_difference_as_percent_of_the_mean_size": 4.3, "mean_absolute_difference_in_changes_between_members_as_percent_of_their_mean_size": 11.3}, "r²SCAN+rVV10 against HSE06": {"on_each_member's_sign": {"agree": 19, "disagree": 0}, "on_each_pair's_order": {"agree": 121, "disagree": 1, "too_close_to_tell": 49}, "mean_difference": -0.0995, "mean_absolute_difference_as_percent_of_the_mean_size": 10.3, "mean_absolute_difference_in_changes_between_members_as_percent_of_their_mean_size": 20.9}, "rev-vdW-DF2 against HSE06": {"on_each_member's_sign": {"agree": 19, "disagree": 0}, "on_each_pair's_order": {"agree": 112, "disagree": 14, "too_close_to_tell": 45}, "mean_difference": -0.297, "mean_absolute_difference_as_percent_of_the_mean_size": 28.4, "mean_absolute_difference_in_changes_between_members_as_percent_of_their_mean_size": 42.1}}}]}